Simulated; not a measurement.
{"material": "amorphous Zr₇₇Al₂₃ oxynitride with 28% N", "nominal_atomic_percent": {"Al": 8.67, "N": 17.45, "O": 44.87, "Zr": 29.02}, "how_its_cells_were_made": "The learned potential PET-MAD-S 1.6 cooled 6 melts of about 100 atoms (starting temperature 3700 to 4000 K) at 83 to 250 K/ps, with its pressure corrected to DFT's, to 45% of their starting temperature, and then to 300 K in a few ps. VASP, in r²SCAN+rVV10 without spin, then relaxed each glass's atoms and volume at 0 K. Springs kept the hot anions from pairing. So fast a quench leaves more disorder than a real glass has, and the composition may really crystallise or unmix.", "cell": "Number 6 of 6. One cell's values scatter about the glass's.", "atoms_in_the_cell": {"Al": 9, "N": 17, "O": 44, "Zr": 28}, "structure": {"method": "A learned potential's quench, last relaxed in r²SCAN+rVV10 by our DFT code.", "cubic_cell_side_angstrom": 10.785, "positions_angstrom": {"Al": [[4.84, 7.46, 7.41], [2.18, 8.96, 1.88], [1.19, 0.43, 5.08], [8.57, 1.01, 8.48], [10.14, 6.6, 6.21], [6.73, 5.86, 6.86], [9.62, 7.86, 0.68], [1.46, 7.07, 10.2], [3.66, 3.21, 7.66]], "N": [[8.24, 6.82, 10.71], [6.87, 4.25, 2.43], [9.16, 5.36, 4.96], [3.81, 4.08, 3.42], [0.18, 1.49, 6.35], [1.42, 1.82, 10.15], [10.59, 7.81, 9.92], [10.01, 0.45, 9.41], [2.8, 7.12, 8.88], [6.1, 4.29, 10.4], [10.72, 5.0, 7.28], [7.46, 7.64, 3.22], [2.55, 1.19, 4.1], [3.05, 4.23, 9.02], [3.68, 4.88, 0.72], [3.2, 2.18, 1.48], [4.5, 9.3, 7.25]], "O": [[5.1, 5.57, 7.58], [5.77, 1.51, 1.94], [6.41, 7.52, 6.41], [8.88, 4.11, 9.97], [10.39, 10.71, 4.3], [8.59, 2.39, 7.34], [3.0, 1.59, 7.48], [0.83, 5.39, 9.85], [7.9, 5.08, 7.84], [3.62, 10.09, 1.74], [4.95, 0.5, 10.07], [8.59, 2.32, 4.61], [2.1, 7.4, 0.99], [0.5, 9.69, 7.78], [5.32, 2.71, 7.87], [3.28, 8.03, 3.13], [6.36, 9.55, 1.29], [1.38, 10.13, 0.71], [2.02, 9.74, 5.71], [9.21, 7.37, 7.54], [2.94, 4.18, 6.34], [10.44, 7.57, 4.72], [6.28, 4.87, 5.46], [9.5, 9.51, 1.41], [0.17, 3.53, 4.15], [2.68, 10.4, 8.94], [5.06, 6.36, 3.61], [8.57, 1.35, 1.31], [1.82, 5.99, 4.06], [10.06, 7.1, 2.18], [7.32, 1.59, 9.53], [8.06, 9.85, 4.72], [3.53, 6.99, 6.1], [1.39, 4.69, 1.9], [5.23, 9.86, 4.07], [0.24, 1.98, 2.02], [8.44, 10.42, 7.33], [5.6, 7.42, 9.07], [9.45, 4.5, 2.02], [7.75, 9.65, 9.82], [0.95, 8.97, 3.14], [6.09, 0.55, 6.54], [1.09, 7.27, 6.67], [5.16, 7.17, 0.94]], "Zr": [[10.66, 5.58, 3.34], [9.48, 8.89, 3.42], [6.64, 8.11, 10.56], [9.57, 9.12, 8.64], [6.27, 9.56, 5.8], [9.03, 0.64, 5.64], [7.8, 4.94, 0.67], [4.29, 5.23, 5.17], [9.65, 5.8, 9.03], [4.51, 5.67, 9.82], [9.27, 2.66, 2.74], [2.01, 2.93, 3.16], [2.96, 0.57, 0.09], [2.39, 8.82, 7.64], [10.52, 0.54, 0.6], [7.28, 5.68, 3.84], [1.8, 7.99, 4.7], [5.0, 3.54, 1.69], [5.54, 8.22, 2.72], [4.65, 0.46, 7.99], [1.01, 0.89, 8.25], [3.12, 6.02, 2.33], [6.99, 3.44, 8.73], [1.98, 3.76, 10.78], [4.19, 0.63, 3.09], [9.87, 3.58, 6.03], [6.81, 0.53, 0.47], [1.96, 5.54, 7.65]]}}, "density": {"method": "The volume that VASP's r²SCAN+rVV10 gave after the learned potential's quench.", "known_error": "It was 4% from the measured density (root mean square) in 45 oxide glasses and dense films.", "g_per_cm3": 4.95}, "thermal_conductivity": {"method": "Calculated by the harmonic theory of Allen and Feldman, in r²SCAN+rVV10 without spin, by our plane-wave PAW DFT code. That relaxed the cell's atoms again at its volume, to 0.003 eV/Å, and found its force constants by perturbation theory, at 500 eV and Γ. They were interpolated to 4×4×4 wavevectors, with the long-ranged forces of the Born charges. A mode's diffusivity sums its couplings to the others by the heat flux, and we gave that sum's delta function a Gaussian's standard deviation of 1.3 meV, which is four spacings of the lower half of the modes. The modes have Bose–Einstein statistics, and the structure is frozen at every temperature. Anharmonicity, the long free paths of sound waves, any electrons' heat and a film's interfaces are left out.", "known_error": "It usually reads low, and it failed its check on films. For about 55 bulk oxide glasses at room temperature, it gave a median 0.8 of the measured value, and 0.65 to 1.1 for eight in ten. About a quarter of those were measured as diffusivities, which we multiplied by our own heat capacities. For 19 oxide and nitride films the median was 0.8 too, but that range was 0.5 to 1.6, and it predicted the changes between one laboratory's films no better than assuming none. In–Zn and In–Ga–Zn oxides read 0.45 to 0.75, and no oxide of Hf or Zr could be checked. Other temperatures are nearly unchecked, and the cold values can be much lower still, as Si₃N₄'s was at 100 K.", "at_300_k_w_per_m_k": 0.962, "along_x_y_and_z_at_300_k_w_per_m_k": [0.968, 0.99, 0.928], "by_temperature_w_per_m_k": {"100 K": 0.464, "150 K": 0.654, "200 K": 0.793, "250 K": 0.892, "300 K": 0.962, "400 K": 1.05, "500 K": 1.1, "600 K": 1.13}}, "dielectric_response": {"method": "Perturbation theory in r²SCAN+rVV10 by our DFT code, on a shifted 2×2×2 mesh, with the ions' part from the harmonic modes at Γ. One soft mode can dominate that part in a cell.", "known_error": "These weren't themselves checked against measurements. In 356 oxide cells both constants were a median 2% above those of a method in VASP, whose static constant erred by about 25% against measured oxides. That one was 1.6 to 1.8 times too high for five of nine films with much La or Zr, and only 0.4 to 0.6 of the four highest measured constants, those of Nb₂O₅, SrTa₂O₆, LaLuO₃ and a bismuth borate.", "electronic_dielectric_constant": 5.02, "static_dielectric_constant": 26.0, "mean_born_charges_e": {"Al": 2.93, "N": -3.12, "O": -2.51, "Zr": 4.9}}, "notes_on_the_results": {"remarks": ["1 of the 6 melts showed Bragg peaks at first, and ended amorphous only when cooled again, faster."]}, "run_times": ["r²SCAN+rVV10 relaxation, perturbation theory with a field and Allen–Feldman sums in our DFT code (98 atoms): 616 s on 16 vCPUs (AMD EPYC)."]}